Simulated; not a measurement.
{"formula": "Ba2NiIrSi2", "space_group": "P-4m2", "property": "one free layer's structure and bands, and the energy to peel it off the crystal", "method": {"name": "r²SCAN+rVV10", "program": "dft", "known_error": "Layers with moments or a Hubbard U are all but untested against measurement, and in our tests of r²SCAN+rVV10 on others its exfoliation energies lay within the wide scatter of measurements for three crystals and 35% under the one measurement for a fourth, and of gapless layers only graphene has been compared, whose work function it put 0.3 eV too low."}, "notes": ["The layer's values leave out spin–orbit coupling.", "r²SCAN can give a metal moments that the real one lacks, so the layer's may be false, and so may the bands that it has with them.", "The layer was relaxed with about 14 Å of vacuum between its images, keeping its symmetry, and wasn't tested for distortions or unstable vibrations. Its cell is converged to about 0.3% by its stress, with any steps made between relaxations in fixed cells.", "The space group and the ground state are the bulk crystal's, as are the sizes of the errors in the later notes, though their warnings about the method hold for the layer too."], "caution": "Some of these results are doubtful; see the notes after them.", "values": {"exfoliation_energy_meV_per_Å2": 41.9, "exfoliation_energy_meV_per_atom": 110, "layer_band_gap_eV": 0.0, "layer_states_at_fermi_level_per_eV_per_atom": 0.64, "layer_work_function_eV": 2.8, "layer_magnetic_order": "ferromagnetic", "layer_net_moment_μB_per_formula_unit": 0.59, "layer_thickness_between_outermost_nuclei_Å": 5.88, "layer_strain_when_freed_percent": 0.0, "layer_spacing_in_the_crystal_Å": 10.19, "shortest_contact_between_layers_Å": 5.03}, "structure": {"free_layer": {"layer_group_in_its_standard_setting": "p-4m2", "cell": {"a": 3.964, "b": 3.964, "gamma": 90.0}, "columns": ["element", "x", "y", "height_Å"], "atoms": [["Ba", 0.5, 0.0, -2.942], ["Ba", 0.0, 0.5, 2.942], ["Ni", 0.0, 0.0, 0.0], ["Ir", 0.5, 0.5, 0.0], ["Si", 0.0, 0.5, -1.261], ["Si", 0.5, 0.0, 1.261]], "relaxed_in": "r²SCAN+rVV10"}, "bulk_crystal": {"cell": {"a": 3.964, "c": 10.193}, "sites": [["Ba", "2g", 0, 0.5, 0.2952], ["Ni", "1a", 0, 0, 0], ["Ir", "1b", 0.5, 0.5, 0], ["Si", "2g", 0, 0.5, 0.8773]], "relaxed_in": "r²SCAN+rVV10", "starting_structure": "a calculated one from the Open Quantum Materials Database"}}, "ground_state": {"method": "r²SCAN+rVV10", "program": "dft", "energy_above_hull_meV_per_atom": 21, "magnetic_order": "none"}, "notes_on_the_results": {"notes": ["Those differ slightly, which adds to the error of any difference between the runs, and can by itself fail a check.", "Unlike the crystal, the free layer has moments, from a start with parallel spins, which alone was tried.", "The shortest contact between the crystal's layers is Ba–Ba, which may be partly a chemical bond, unlike those in the van der Waals crystals of our tests."]}, "run_times": {"this_property": ["r²SCAN+rVV10 single point, 2 runs (6 atoms, 1,372 k-points): 11 to 20 s each on 16 vCPUs (AMD EPYC).", "r²SCAN+rVV10 single point, 4 runs (6 atoms, 196 k-points, cell with vacuum): from 33 s to 4.6 min (spin-polarised) on 4 vCPUs (AMD EPYC), summing to 11 min.", "r²SCAN+rVV10 relaxation in a fixed cell (6 atoms, 196 k-points, spin-polarised, cell with vacuum, 4 steps): 2.5 min on 16 vCPUs (AMD EPYC).", "r²SCAN+rVV10 single point with band energies (6 atoms, 196 k-points, bands at 96 k-points, spin-polarised, cell with vacuum): 58 s on 16 vCPUs (AMD EPYC).", "Together these used 1.8 vCPU-hours."]}}